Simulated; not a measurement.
{"material": "amorphous Zr₂Al₂O₇", "defect": "P in place of Al", "method": "These results are calculated by density functional theory, in the hybrid HSE06 unless a key names another functional. The film is modelled by 6 periodic cells, with no surface, which were chosen from 8 for a low energy and a wide gap. First the learned potential PET-MAD-S 1.6 quenched them from the melt at about 60 K/ps, with springs to keep hot anions from pairing. r²SCAN then aged each by keeping whichever of over 100 local disturbances lowered it, and r²SCAN+rVV10 relaxed it to zero stress. Plain r²SCAN then relaxed its atoms once more. Each site is a random Al atom of a cell. The film only relaxes about the defect, and isn't melted or annealed with it, so an impurity that was there during growth may be bonded otherwise. Our plane-wave PAW DFT code relaxed each charge at fixed volume and spin, first in r²SCAN (500 eV) from distorted starts and from the neighbouring charges' structures, and then in HSE06 (450 eV) from the best of those, at Γ. Spin–orbit coupling and zero-point motion are left out. Charged cells have Kumagai and Oba's correction, and vertical levels that of Gake et al., both in our own code, with the film's dielectric constants from perturbation theory in r²SCAN, at Γ in one to three of its cells.", "known_error": "In our tests, mostly on vacancies, H and main-group guests in oxides and nitrides, a site's thermodynamic level in HSE06 moved by 0.05 eV in VASP at the same structures (root mean square), by 0.2 in a cell four times as large, and by 0.2 with 60% more starts, which moved a mean of six sites by 0.1. Most hardly moved, and a few by 1 eV or more. Those starts moved HSE06's vertical levels by 0.4 eV, and formation energies in both HSE06 and r²SCAN by 0.2, apart from two sites in Si₃N₄. Where we compared them, HSE06's gaps of such cells lay from about 1.5 eV under measured ones (SiO₂ and AlN) to about 1 over (Nb₂O₅), so whether a level near an edge is in a real film's gap isn't settled.", "check_against_measurements": "In HSE06, eleven vertical levels in amorphous oxides were 0.9 eV from measured absorption, photoemission and detrapping energies (root mean square), which misses our bar of 0.6, though an absorption also has the attraction that these leave out. The error in a change was 1.2 eV, against 2.1 for predicting none. HSE06's thermodynamic levels in two silicate glasses failed against redox potentials in melts: under 80% of pairs were in order, and changes were worse than predicting none. A melt compensates each charge and these cells don't, and the errors follow the defect's charge, by about 1 eV for each unit.", "definitions": "A level is the Fermi level at which two relaxed charges are equal in energy, whatever barrier lies between them. A vertical level keeps the atoms of its first charge, and has no attraction between electron and hole. Each method's edges are its own highest filled and lowest empty levels of the same cell with nothing added. They can be tail states, and they and the film's own traps can lie on the miscoordinated atoms that a fast quench leaves. U is the level at which a charge gains an electron less that at which it loses one. It is given only at sites where every carrier is on or beside the defect, and the spin on the P changes in both steps with no bond between anions made or broken, so its mean needn't be the difference of the mean levels. A carrier counts as spread if under about half of it lies in a sphere of 15 atoms' volume. So small a cell can't hold a shallow, hydrogen-like state. A state with no unpaired electron is spin-restricted. Each method has its own state of each charge, which is the lowest that it found, except that one with a spread carrier has to be 0.7 eV lower to count, and one with a carrier trapped elsewhere 0.5 eV. Charges that weren't tried can be lower, as the film itself can trap further carriers. A bond is any contact within 0.45 Å of the covalent radii's sum that no third atom bridges at over 80°. Formation energies have the Fermi level at the method's own valence edge, and exchange atoms with black P and fcc Al. They leave out what the glass itself gained, where undoing the defect shows a gain. If the P held all the change, its formal valence would be the charge plus 3. An atom's spin or share is that in its Voronoi cell.", "charges_tried": ["+2", "+1", "0", "−1"], "site": "2 of 6", "place_angstrom": [10.39, 1.71, 5.35], "bonds_of_the_Al_that_was_there_in_r2scan": "O at 1.76, O at 1.76, O at 1.78, O at 1.82 Å", "the_host_cells_atoms_by_number_of_bonds_in_r2scan": {"Al": {"4": 7, "5": 10, "6": 3}, "O": {"2": 1, "3": 44, "4": 24, "5": 1}, "Zr": {"5": 1, "6": 4, "7": 10, "8": 5}}, "structure_before_relaxing_made_from_the_r2scan_host": {"lattice_angstrom": [[10.906, -0.056, -0.169], [-0.057, 10.584, 0.031], [-0.17, 0.031, 10.558]], "positions_angstrom": {"Al1": [3.55, 3.93, 9.39], "Al2": [6.1, 5.06, 1.66], "Al3": [6.37, 8.73, 8.16], "Al4": [2.34, 6.41, 5.36], "Al5": [7.37, 2.56, -0.12], "Al6": [3.26, 8.27, 7.89], "Al7": [9.19, 10.02, 7.3], "Al8": [7.34, 7.09, 10.39], "Al9": [6.21, 3.18, 7.43], "Al10": [3.85, 9.82, 2.45], "Al11": [1.69, 1.82, 9.35], "Al12": [5.55, 7.2, 3.31], "Al13": [10.15, 10.46, 10.35], "Al14": [8.52, 5.2, 7.94], "Al15": [9.75, 10.48, 2.83], "Al16": [2.32, 9.44, 0.17], "Al17": [3.51, 9.02, 5.2], "Al18": [0.51, 7.87, 9.12], "Al19": [1.7, 11.08, 6.83], "O20": [8.63, 7.05, 11.61], "O21": [9.28, 9.27, 5.56], "O22": [7.06, 4.76, 7.01], "O23": [3.32, 0.02, 4.25], "O24": [10.43, 8.75, 7.73], "O25": [4.67, 5.93, 2.3], "O26": [8.99, 6.41, 6.73], "O27": [6.18, 1.02, -0.25], "O28": [7.41, 1.8, 1.68], "O29": [6.36, 7.21, 7.3], "O30": [5.49, 0.22, 2.3], "O31": [6.04, 6.27, 0.26], "O32": [1.94, 3.55, 8.69], "O33": [9.99, 4.17, 8.03], "O34": [9.24, 3.93, 2.27], "O35": [2.39, 9.46, 6.8], "O36": [4.09, 9.04, 0.71], "O37": [6.7, 1.2, 4.71], "O38": [6.93, 7.88, 4.49], "O39": [4.21, 8.38, 3.57], "O40": [0.64, 4.02, 0.69], "O41": [9.15, 10.62, 1.08], "O42": [0.5, 9.16, -0.08], "O43": [4.7, 9.33, 8.39], "O44": [0.96, 0.86, 5.25], "O45": [6.14, 3.69, 0.49], "O46": [4.06, 6.75, 8.67], "O47": [0.84, 3.34, 3.15], "O48": [7.54, 2.78, 8.6], "O49": [1.65, 8.02, 4.74], "O50": [10.92, 3.38, 5.59], "O51": [9.26, 1.2, 6.61], "O52": [9.32, 6.59, 4.29], "O53": [0.67, 1.4, 7.9], "O54": [0.88, 6.72, 7.64], "O55": [3.35, 5.02, 0.09], "O56": [2.49, 0.24, 9.57], "O57": [-0.05, 6.53, 10.08], "O58": [3.41, 3.38, 2.35], "O59": [6.54, 8.3, 1.95], "O60": [11.32, 0.77, 2.28], "O61": [11.07, 1.51, 10.19], "O62": [7.11, 5.95, 2.95], "O63": [2.27, 8.2, 9.41], "O64": [4.89, 4.11, 8.3], "O65": [5.38, 5.88, 4.95], "O66": [2.07, 9.42, 2.02], "O67": [2.35, 6.92, 1.37], "O68": [2.64, 5.55, 3.83], "O69": [3.66, 2.33, 10.12], "O70": [8.97, 2.99, 10.47], "O71": [9.2, 0.17, 8.93], "O72": [9.46, 1.5, 3.8], "O73": [3.62, 7.45, 6.23], "O74": [7.02, 8.71, 9.83], "O75": [3.27, 2.56, 4.76], "O76": [5.43, 3.31, 5.74], "O77": [3.28, 1.29, 7.22], "O78": [8.42, 4.11, 4.71], "O79": [0.2, 5.95, 2.46], "O80": [8.19, 5.76, 9.53], "O81": [10.3, 8.76, 2.85], "O82": [5.84, 3.52, 2.98], "O83": [8.05, 9.89, 3.18], "O84": [5.15, 9.82, 5.7], "O85": [5.7, 1.45, 7.48], "O86": [7.44, 9.72, 7.21], "O87": [2.92, 5.02, 6.4], "O88": [0.59, 5.84, 5.43], "O89": [3.26, 0.96, 1.84], "Zr90": [4.24, 4.26, 4.19], "Zr91": [4.08, 6.97, 0.2], "Zr92": [8.42, 7.77, 2.87], "Zr93": [4.92, 5.83, 7.11], "Zr94": [7.63, 2.58, 3.56], "Zr95": [2.12, 1.52, 3.42], "Zr96": [1.18, 7.86, 2.78], "Zr97": [10.49, 2.47, 1.46], "Zr98": [7.51, 5.91, 5.24], "Zr99": [4.69, 1.32, 5.65], "Zr100": [6.97, 10.15, 1.22], "Zr101": [7.13, 9.82, 5.18], "Zr102": [10.48, 7.59, 5.98], "Zr103": [9.57, 2.16, 8.51], "Zr104": [4.47, 0.68, 8.89], "Zr105": [0.96, 4.65, 7.22], "Zr106": [4.93, 2.12, 1.46], "Zr107": [10.36, 4.63, 3.93], "Zr108": [2.13, 4.92, 1.82], "Zr109": [9.77, 5.38, 10.95], "P110": [10.39, 1.71, 5.35]}}, "gap_in_hse06_ev": 5.45, "gap_in_r2scan_ev": 4.21, "levels": [{"charges": "+2/+1", "above_valence_edge_in_hse06_ev": 4.51, "below_conduction_edge_in_hse06_ev": 0.93, "above_valence_edge_in_r2scan_ev": 3.61, "notes_on_hse06": ["Here a carrier lies mainly on the film's atoms beyond the defect's first neighbours at charge +1, in a trap that the film has anyway or that the defect made."]}, {"charges": "+1/0", "above_valence_edge_in_hse06_ev": 3.08, "below_conduction_edge_in_hse06_ev": 2.37, "above_valence_edge_in_r2scan_ev": 2.2, "notes_on_hse06": ["Here a carrier lies mainly on the film's atoms beyond the defect's first neighbours at charge +1, in a trap that the film has anyway or that the defect made."]}, {"charges": "0/−1", "above_valence_edge_in_hse06_ev": 4.7, "below_conduction_edge_in_hse06_ev": 0.75, "above_valence_edge_in_r2scan_ev": 3.8, "notes_on_hse06": ["Here a carrier lies mainly on the film's atoms beyond the defect's first neighbours at charge −1, in a trap that the film has anyway or that the defect made."]}, {"charges": "+2/0", "above_valence_edge_in_hse06_ev": 3.8, "below_conduction_edge_in_hse06_ev": 1.65, "above_valence_edge_in_r2scan_ev": 2.9}], "vertical_levels": [{"from_charge": "0", "to_charge": "+1", "above_valence_edge_in_hse06_ev": 0.65, "below_conduction_edge_in_hse06_ev": 4.8}], "gained_by_the_glass_itself_in_hse06_ev": 0.83, "gained_by_the_glass_itself_in_r2scan_ev": 0.81, "states_in_hse06": [{"charge": "+2", "unpaired_electrons": 0, "lowest_of_the_charges_tried_at_fermi_levels": "below 3.80 eV", "formation_energy_in_r2scan_ev": -1.61, "correction_included_in_hse06_ev": 0.41, "bonds_of_the_added_P": "O at 1.52, O at 1.54, O at 1.56, O at 1.56 Å", "unpaired_electrons_tried_in_either_method": [0], "starts": {"HSE06": 1, "r²SCAN": 12}, "largest_force_ev_per_angstrom": 0.027, "relaxed_positions_of_atoms_that_moved_over_0.15_angstrom": {"Al1": [3.53, 3.76, 9.4], "Al2": [6.28, 5.13, 1.79], "Al3": [5.92, 8.5, 8.15], "Al4": [2.25, 6.48, 5.21], "Al5": [7.5, 2.88, -0.41], "Al6": [2.83, 9.0, 7.63], "Al7": [8.52, 9.19, 8.07], "Al8": [7.55, 7.04, 10.37], "Al9": [5.95, 3.37, 7.44], "Al10": [4.12, 9.76, 2.05], "Al11": [1.7, 1.42, 8.81], "Al12": [5.46, 7.06, 3.43], "Al14": [8.38, 4.87, 7.93], "Al15": [9.93, 10.58, 3.09], "Al16": [2.44, 9.39, 0.04], "Al17": [3.36, 8.98, 4.78], "Al18": [0.52, 7.66, 9.29], "Al19": [1.17, 10.71, 6.34], "O20": [8.79, 6.96, 11.64], "O21": [8.84, 8.93, 6.21], "O22": [6.74, 5.02, 6.99], "O23": [2.44, 0.0, 4.85], "O24": [9.98, 8.15, 8.29], "O26": [8.95, 6.1, 6.79], "O27": [6.98, 1.19, -0.38], "O28": [6.91, 1.65, 2.52], "O29": [6.26, 7.58, 6.65], "O30": [5.31, 0.23, 1.04], "O31": [6.27, 6.27, 0.37], "O32": [2.1, 3.18, 8.51], "O33": [10.06, 3.95, 7.93], "O34": [9.42, 4.06, 2.08], "O35": [1.06, 9.0, 6.75], "O36": [4.14, 8.79, 0.46], "O37": [6.48, 0.99, 5.17], "O38": [6.85, 8.0, 4.27], "O39": [4.44, 8.56, 3.34], "O41": [9.41, 10.98, 1.22], "O42": [0.58, 9.11, 0.15], "O43": [4.48, 9.55, 8.35], "O44": [-0.11, 0.64, 5.15], "O45": [6.5, 3.7, 0.76], "O46": [4.79, 7.11, 8.76], "O48": [7.52, 3.17, 8.37], "O49": [1.95, 7.95, 4.19], "O50": [10.86, 3.16, 5.4], "O51": [8.96, 1.79, 6.34], "O52": [9.32, 6.75, 4.37], "O53": [0.4, 1.25, 7.58], "O54": [0.78, 6.37, 7.93], "O56": [2.73, 0.42, 9.87], "O57": [0.3, 6.49, 10.52], "O58": [3.36, 3.26, 2.46], "O59": [7.15, 8.71, 1.4], "O60": [11.44, 0.89, 2.47], "O61": [11.16, 1.4, 9.94], "O62": [7.12, 6.13, 2.99], "O63": [2.17, 8.33, 9.15], "O64": [4.71, 4.35, 8.26], "O65": [5.23, 5.95, 4.9], "O66": [2.34, 9.66, 1.88], "O67": [2.52, 6.95, 1.38], "O69": [4.22, 2.43, 10.32], "O70": [9.07, 2.91, 10.33], "O71": [9.2, 0.0, 8.99], "O72": [9.26, 1.95, 3.86], "O73": [3.3, 7.76, 6.27], "O74": [7.37, 8.28, 9.18], "O75": [3.09, 2.53, 5.09], "O76": [5.51, 3.17, 5.68], "O77": [2.72, 0.39, 7.31], "O78": [8.31, 4.3, 4.69], "O79": [0.33, 6.01, 2.55], "O80": [8.34, 5.59, 9.55], "O82": [5.78, 3.75, 3.17], "O83": [8.23, 10.04, 3.43], "O84": [4.76, 9.81, 5.6], "O85": [5.15, 1.75, 7.8], "O86": [6.93, 9.94, 7.51], "O87": [3.0, 5.17, 6.32], "O89": [4.06, 0.86, 2.95], "Zr90": [4.1, 4.21, 4.36], "Zr91": [4.3, 6.8, 0.2], "Zr92": [8.43, 7.93, 2.82], "Zr93": [4.78, 6.09, 7.06], "Zr94": [7.15, 2.64, 4.27], "Zr95": [2.26, 1.61, 3.46], "Zr96": [1.14, 8.02, 2.34], "Zr98": [7.49, 6.15, 5.31], "Zr99": [4.42, 1.14, 5.98], "Zr100": [7.34, 10.64, 1.42], "Zr101": [6.93, 9.63, 5.52], "Zr102": [10.35, 7.52, 6.34], "Zr103": [9.61, 1.97, 8.42], "Zr104": [4.85, 0.59, 9.48], "Zr106": [5.08, 2.29, 1.69], "Zr107": [10.27, 4.75, 3.81], "P110": [9.99, 1.9, 5.23]}}, {"charge": "+1", "unpaired_electrons": 1, "carriers": "some trapped elsewhere in the film", "formation_energy_in_r2scan_ev": 2.0, "correction_included_in_hse06_ev": 0.21, "bonds_of_the_added_P": "O at 1.52, O at 1.54, O at 1.55, O at 1.56 Å", "atoms_with_most_spin": [{"atom": "Zr97", "spin": 0.33, "from_the_added_atom_angstrom": 4.0, "bonds": "O at 2.05, O at 2.07, O at 2.16, O at 2.20, O at 2.20, O at 2.34, O at 2.44 Å"}, {"atom": "Zr95", "spin": 0.31, "from_the_added_atom_angstrom": 3.8, "bonds": "O at 2.01, O at 2.05, O at 2.10, O at 2.21, O at 2.25, O at 2.26 Å"}], "other_minima": [{"uncorrected_energy_over_this_in_hse06_ev": 0.61, "unpaired_electrons": 1, "carriers": "on or beside the defect"}], "unpaired_electrons_tried_in_either_method": [1], "starts": {"HSE06": 3, "r²SCAN": 32}, "largest_force_ev_per_angstrom": 0.015, "relaxed_positions_of_atoms_that_moved_over_0.15_angstrom": {"Al1": [3.54, 3.75, 9.39], "Al2": [6.31, 5.11, 1.8], "Al3": [5.91, 8.48, 8.16], "Al4": [2.23, 6.48, 5.18], "Al5": [7.55, 2.86, -0.39], "Al6": [2.82, 9.0, 7.61], "Al7": [8.51, 9.19, 8.06], "Al8": [7.57, 7.01, 10.37], "Al9": [5.95, 3.36, 7.43], "Al10": [4.12, 9.76, 2.03], "Al11": [1.71, 1.4, 8.77], "Al12": [5.46, 7.05, 3.44], "Al14": [8.38, 4.86, 7.94], "Al15": [9.91, 10.53, 3.12], "Al16": [2.46, 9.42, 0.02], "Al17": [3.31, 8.98, 4.73], "Al18": [0.5, 7.68, 9.31], "Al19": [1.16, 10.68, 6.29], "O20": [8.76, 6.94, 11.67], "O21": [8.81, 8.92, 6.21], "O22": [6.74, 5.02, 7.0], "O23": [2.42, -0.01, 4.82], "O24": [9.97, 8.15, 8.29], "O26": [8.94, 6.1, 6.81], "O27": [7.01, 1.18, -0.39], "O28": [6.91, 1.62, 2.52], "O29": [6.24, 7.58, 6.66], "O30": [5.32, 0.22, 1.01], "O31": [6.28, 6.24, 0.36], "O32": [2.11, 3.17, 8.49], "O33": [10.06, 3.94, 7.89], "O34": [9.46, 4.05, 2.06], "O35": [1.04, 8.98, 6.73], "O36": [4.15, 8.78, 0.44], "O37": [6.46, 0.96, 5.17], "O38": [6.84, 7.98, 4.28], "O39": [4.44, 8.55, 3.32], "O40": [0.77, 4.05, 0.59], "O41": [9.4, 10.93, 1.2], "O42": [0.61, 9.17, 0.13], "O43": [4.47, 9.53, 8.34], "O44": [-0.19, 0.58, 5.18], "O45": [6.55, 3.68, 0.77], "O46": [4.78, 7.09, 8.75], "O48": [7.52, 3.17, 8.38], "O49": [1.92, 7.93, 4.12], "O50": [10.87, 3.11, 5.39], "O51": [8.93, 1.79, 6.35], "O52": [9.31, 6.76, 4.4], "O53": [0.4, 1.25, 7.56], "O54": [0.75, 6.34, 8.01], "O56": [2.76, 0.43, 9.83], "O57": [0.25, 6.7, 10.69], "O59": [7.12, 8.7, 1.43], "O60": [11.38, 0.86, 2.55], "O61": [11.18, 1.39, 9.9], "O62": [7.13, 6.11, 3.0], "O63": [2.16, 8.35, 9.12], "O64": [4.7, 4.34, 8.23], "O65": [5.23, 5.94, 4.9], "O66": [2.34, 9.65, 1.85], "O67": [2.58, 6.92, 1.4], "O69": [4.26, 2.43, 10.29], "O70": [9.13, 2.89, 10.3], "O71": [9.19, 0.01, 8.96], "O72": [9.23, 1.94, 3.89], "O73": [3.28, 7.75, 6.24], "O74": [7.37, 8.25, 9.19], "O75": [3.12, 2.52, 5.05], "O76": [5.54, 3.16, 5.67], "O77": [2.71, 0.37, 7.29], "O78": [8.32, 4.29, 4.7], "O79": [0.34, 5.99, 2.58], "O80": [8.38, 5.58, 9.55], "O82": [5.82, 3.74, 3.17], "O83": [8.21, 10.02, 3.45], "O84": [4.73, 9.79, 5.57], "O85": [5.13, 1.73, 7.76], "O86": [6.9, 9.93, 7.52], "O87": [2.97, 5.18, 6.34], "O89": [4.09, 0.85, 2.93], "Zr90": [4.12, 4.18, 4.34], "Zr91": [4.32, 6.79, 0.22], "Zr93": [4.76, 6.08, 7.05], "Zr94": [7.16, 2.62, 4.28], "Zr95": [2.24, 1.63, 3.36], "Zr96": [1.09, 7.98, 2.22], "Zr97": [10.74, 2.42, 1.34], "Zr98": [7.49, 6.13, 5.31], "Zr99": [4.39, 1.12, 5.93], "Zr100": [7.35, 10.62, 1.42], "Zr101": [6.89, 9.61, 5.53], "Zr102": [10.33, 7.51, 6.34], "Zr103": [9.63, 1.98, 8.4], "Zr104": [4.88, 0.59, 9.45], "Zr106": [5.09, 2.27, 1.68], "Zr107": [10.29, 4.7, 3.79], "P110": [9.97, 1.87, 5.25]}}, {"charge": "0", "unpaired_electrons": 0, "carriers": "on or beside the defect", "lowest_of_the_charges_tried_at_fermi_levels": "above 3.80 eV and below 4.70 eV", "formation_energy_in_r2scan_ev": 4.2, "bonds_of_the_added_P": "O at 1.59, O at 1.62, O at 1.63 Å", "unpaired_electrons_tried_in_either_method": [0, 2], "starts": {"HSE06": 1, "r²SCAN": 52}, "largest_force_ev_per_angstrom": 0.027, "relaxed_positions_of_atoms_that_moved_over_0.15_angstrom": {"Al1": [3.51, 3.78, 9.38], "Al2": [6.22, 5.2, 1.7], "Al3": [5.88, 8.56, 8.06], "Al4": [2.31, 6.48, 5.18], "Al5": [7.54, 2.96, -0.44], "Al6": [3.04, 8.43, 7.85], "Al7": [8.47, 9.18, 8.06], "Al8": [7.5, 6.94, 10.26], "Al9": [6.03, 3.38, 7.44], "Al10": [4.16, 9.81, 2.06], "Al11": [1.73, 1.46, 8.71], "Al12": [5.46, 7.07, 3.42], "Al14": [8.49, 4.87, 7.88], "Al15": [10.16, 10.17, 3.62], "Al16": [2.45, 9.43, 0.07], "Al17": [3.43, 9.02, 4.83], "Al18": [0.51, 7.69, 9.34], "Al19": [1.21, 10.61, 6.36], "O20": [8.66, 6.87, 11.57], "O21": [8.6, 8.65, 6.26], "O22": [6.81, 5.07, 7.02], "O23": [2.51, 0.01, 4.9], "O24": [10.04, 8.29, 8.24], "O26": [9.12, 6.12, 6.79], "O27": [6.98, 1.28, -0.38], "O28": [7.02, 1.71, 2.51], "O29": [6.19, 7.54, 6.66], "O30": [5.36, 0.28, 1.02], "O32": [2.05, 3.29, 8.51], "O33": [10.14, 3.99, 8.06], "O34": [9.38, 4.14, 2.21], "O35": [1.49, 9.03, 7.16], "O36": [4.18, 8.82, 0.51], "O37": [6.64, 1.12, 5.19], "O38": [6.82, 8.06, 4.24], "O39": [4.44, 8.58, 3.34], "O40": [0.64, 3.88, 0.79], "O41": [9.44, 11.09, 1.08], "O42": [0.61, 9.16, 0.05], "O43": [4.42, 9.58, 8.29], "O44": [-0.07, -0.84, 5.35], "O45": [6.48, 3.76, 0.69], "O46": [4.5, 7.18, 8.58], "O47": [0.98, 3.28, 3.13], "O48": [7.61, 3.16, 8.34], "O49": [2.0, 8.0, 4.2], "O50": [10.87, 3.61, 5.47], "O51": [9.16, 1.99, 6.31], "O52": [9.32, 6.86, 4.32], "O53": [0.36, 1.11, 7.58], "O54": [0.86, 6.52, 7.93], "O55": [3.26, 4.96, -0.02], "O56": [2.73, 0.38, 9.77], "O57": [0.16, 6.46, 10.47], "O59": [7.18, 8.86, 1.38], "O60": [11.32, 0.74, 2.78], "O61": [11.21, 1.42, 9.83], "O62": [7.06, 6.23, 2.86], "O64": [4.76, 4.34, 8.29], "O65": [5.24, 5.95, 4.87], "O66": [2.35, 9.7, 1.88], "O69": [4.17, 2.43, 10.31], "O71": [9.14, 0.02, 8.96], "O72": [9.41, 2.23, 3.92], "O73": [3.43, 7.66, 6.18], "O74": [7.31, 8.22, 9.12], "O75": [3.15, 2.56, 4.98], "O77": [2.75, 0.94, 7.22], "O78": [8.23, 4.51, 4.73], "O79": [0.34, 6.0, 2.59], "O80": [8.28, 5.52, 9.5], "O81": [10.28, 8.74, 2.56], "O82": [5.84, 3.77, 3.13], "O83": [8.36, 10.03, 3.59], "O84": [4.84, 9.9, 5.56], "O85": [5.26, 1.76, 7.82], "O86": [6.9, 9.97, 7.48], "O87": [2.98, 5.16, 6.32], "O88": [0.61, 6.1, 5.54], "O89": [4.09, 0.87, 2.92], "Zr91": [4.13, 6.84, 0.15], "Zr92": [8.36, 7.92, 2.71], "Zr93": [4.81, 5.99, 6.98], "Zr94": [7.29, 2.74, 4.28], "Zr96": [1.17, 8.0, 2.39], "Zr97": [10.42, 2.43, 1.7], "Zr98": [7.59, 6.4, 5.47], "Zr99": [4.35, 1.21, 6.03], "Zr100": [7.48, 10.77, 1.37], "Zr101": [6.97, 9.75, 5.44], "Zr102": [10.52, 7.79, 6.3], "Zr103": [9.67, 1.97, 8.37], "Zr104": [4.84, 0.63, 9.46], "Zr106": [5.13, 2.3, 1.67], "Zr107": [10.16, 4.97, 3.95], "Zr109": [9.77, 5.19, 10.96], "P110": [10.34, 2.09, 5.24]}}, {"charge": "−1", "unpaired_electrons": 1, "carriers": "some trapped elsewhere in the film", "lowest_of_the_charges_tried_at_fermi_levels": "above 4.70 eV", "formation_energy_in_r2scan_ev": 7.99, "correction_included_in_hse06_ev": 0.12, "bonds_of_the_added_P": "O at 1.59, O at 1.61, O at 1.63 Å", "atoms_with_most_spin": [{"atom": "Zr97", "spin": 0.38, "from_the_added_atom_angstrom": 3.7, "bonds": "O at 2.09, O at 2.16, O at 2.16, O at 2.20, O at 2.26, O at 2.26, O at 2.56, O at 2.71 Å"}, {"atom": "Zr95", "spin": 0.32, "from_the_added_atom_angstrom": 3.5, "bonds": "O at 2.03, O at 2.07, O at 2.09, O at 2.20, O at 2.23, O at 2.33 Å"}], "other_minima": [{"uncorrected_energy_over_this_in_hse06_ev": 0.6, "unpaired_electrons": 1, "carriers": "on or beside the defect"}], "unpaired_electrons_tried_in_either_method": [1], "starts": {"HSE06": 3, "r²SCAN": 42}, "largest_force_ev_per_angstrom": 0.01, "relaxed_positions_of_atoms_that_moved_over_0.15_angstrom": {"Al1": [3.51, 3.77, 9.39], "Al2": [6.21, 5.19, 1.7], "Al3": [5.88, 8.54, 8.07], "Al4": [2.3, 6.47, 5.2], "Al5": [7.53, 2.94, -0.42], "Al6": [3.04, 8.42, 7.86], "Al7": [8.47, 9.16, 8.05], "Al8": [7.5, 6.92, 10.26], "Al9": [6.01, 3.35, 7.44], "Al10": [4.13, 9.82, 2.08], "Al11": [1.72, 1.45, 8.73], "Al12": [5.45, 7.07, 3.43], "Al14": [8.47, 4.85, 7.89], "Al15": [10.13, 10.14, 3.68], "Al16": [2.44, 9.41, 0.08], "Al17": [3.4, 9.01, 4.84], "Al18": [0.51, 7.68, 9.33], "Al19": [1.2, 10.6, 6.39], "O20": [8.66, 6.86, 11.58], "O21": [8.58, 8.63, 6.26], "O22": [6.8, 5.05, 7.02], "O23": [2.49, 0.0, 4.92], "O24": [10.04, 8.27, 8.23], "O25": [4.67, 6.0, 2.16], "O26": [9.1, 6.11, 6.8], "O27": [6.98, 1.26, -0.37], "O28": [6.98, 1.69, 2.53], "O29": [6.19, 7.53, 6.66], "O30": [5.34, 0.27, 1.03], "O32": [2.04, 3.27, 8.53], "O33": [10.12, 3.99, 8.09], "O34": [9.41, 4.1, 2.16], "O35": [1.49, 9.02, 7.18], "O36": [4.17, 8.82, 0.53], "O37": [6.62, 1.09, 5.2], "O38": [6.81, 8.05, 4.24], "O39": [4.42, 8.58, 3.36], "O41": [9.43, 11.01, 1.07], "O42": [0.61, 9.13, 0.03], "O43": [4.42, 9.56, 8.31], "O44": [-0.08, -0.88, 5.39], "O45": [6.48, 3.74, 0.7], "O46": [4.51, 7.17, 8.58], "O48": [7.58, 3.15, 8.35], "O49": [1.97, 7.99, 4.24], "O50": [10.84, 3.56, 5.55], "O51": [9.11, 1.96, 6.39], "O52": [9.32, 6.82, 4.32], "O53": [0.35, 1.09, 7.63], "O54": [0.86, 6.51, 7.92], "O56": [2.73, 0.36, 9.78], "O57": [0.13, 6.46, 10.47], "O59": [7.16, 8.85, 1.42], "O60": [11.25, 0.73, 2.87], "O61": [11.18, 1.4, 9.9], "O62": [7.05, 6.2, 2.87], "O63": [2.31, 8.03, 9.45], "O64": [4.75, 4.33, 8.29], "O65": [5.24, 5.94, 4.87], "O66": [2.32, 9.69, 1.89], "O69": [4.17, 2.42, 10.31], "O71": [9.13, 0.0, 8.95], "O72": [9.36, 2.25, 4.0], "O73": [3.42, 7.64, 6.19], "O74": [7.31, 8.2, 9.12], "O75": [3.13, 2.57, 4.98], "O77": [2.73, 0.95, 7.24], "O78": [8.22, 4.49, 4.73], "O79": [0.34, 6.01, 2.58], "O80": [8.26, 5.49, 9.52], "O81": [10.27, 8.73, 2.58], "O82": [5.82, 3.76, 3.13], "O83": [8.34, 10.01, 3.62], "O84": [4.82, 9.88, 5.58], "O85": [5.24, 1.74, 7.82], "O86": [6.89, 9.95, 7.49], "O88": [0.6, 6.04, 5.54], "O89": [4.06, 0.88, 2.93], "Zr90": [4.13, 4.19, 4.29], "Zr91": [4.14, 6.84, 0.15], "Zr92": [8.36, 7.89, 2.73], "Zr93": [4.82, 5.97, 6.97], "Zr94": [7.27, 2.73, 4.29], "Zr96": [1.16, 7.98, 2.42], "Zr97": [10.58, 2.33, 1.58], "Zr98": [7.6, 6.36, 5.44], "Zr99": [4.31, 1.2, 6.01], "Zr100": [7.48, 10.75, 1.4], "Zr101": [6.94, 9.72, 5.45], "Zr102": [10.5, 7.74, 6.29], "Zr103": [9.65, 1.97, 8.42], "Zr104": [4.83, 0.62, 9.46], "Zr106": [5.09, 2.28, 1.69], "Zr107": [10.21, 4.81, 3.88], "Zr109": [9.78, 5.16, 10.95], "P110": [10.27, 2.05, 5.31]}}]}